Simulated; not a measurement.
{"formula": "ZnSnSbAs", "space_group": "Cc", "property": "Seebeck coefficient against doping and temperature", "of": {"carriers": "electrons"}, "method": {"name": "Boltzmann equation at a constant relaxation time, on r²SCAN's bands with spin–orbit coupling and without rVV10", "program": "The DFT code and BoltzTraP2 26.3.1", "known_error": "In our tests on six undoped semimetals at 300 K, it had the wrong sign in four, and missed the measured coefficients by 9 to 177 μV/K. In later tests with the DFT code on ScAs and WSi₂, whose bands overlap by over 1 eV, it had the right signs, and missed their small coefficients by up to 7 μV/K. In our tests on 18 doped crystals with gaps under 1 eV in r²SCAN, it missed 76 measured coefficients by 24 μV/K in the median, and nine in ten by under 100."}, "notes": ["BoltzTraP2 interpolated the bands from 467 k-points that symmetry leaves distinct, and misses further points near the edges by about 2 meV.", "The undoped values hang on the gap, and the coefficient above all on the assumption that electrons and holes have the same relaxation time. At 300 K they hold only for a perfect crystal, since a real one's defects can outnumber so few carriers.", "Each mass is that of one parabolic band with as many electrons and the same conductivity or Seebeck coefficient. Those are of the electrons alone, and count the undoped crystal's own among them.", "The values without an axis are for grains of all orientations side by side. In so low a symmetry the axes are the conductivity's principal ones, which are found anew at each doping and temperature.", "While one sign of carrier conducts, the coefficient depends on how the relaxation time changes with energy, and not on its length. The second set of values has scattering in proportion to the density of states, which in doped crystals missed measurements by more, nearly always falling short, and sometimes had the wrong sign.", "Doping only moves the Fermi level in the static crystal's bands, which is crude at 10²¹ per cm³. Phonon drag and polarons are left out, and whether the crystal can be so doped or so heated isn't calculated.", "The remaining notes are on the crystal's structure and ground state.", "The ground state's two gaps alone don't show whether spin–orbit coupling has inverted the bands.", "With spin–orbit coupling a gap in r²SCAN+rVV10 is usually too narrow, unless the bands are inverted, so it needn't be nearer the real one than the gap without."], "caution": "Some of these results are doubtful; see the notes after them.", "structure": {"cell": {"a": 8.575, "b": 8.574, "c": 7.418, "beta": 125.18}, "sites": [["Zn", "4a", 0, 0.1393, 0], ["Sn", "4a", 0.025, 0.3851, 0.5], ["Sb", "4a", 0.1249, 0.1114, 0.7507], ["As", "4a", 0.1498, 0.3632, 0.2494]], "relaxed_in": "r²SCAN+rVV10", "starting_structure": "a calculated one from the Open Quantum Materials Database"}, "values": {"net_doping_per_cm3": [1e+18, 1e+19, 1e+20, 1e+21], "seebeck_coefficient_microvolt_per_K": {"300 K": [-84, -82, -69, null], "600 K": [-152, -168, -127, null], "900 K": [-134, -217, -176, null]}, "seebeck_coefficient_with_scattering_by_density_of_states_microvolt_per_K": {"300 K": [-18, 69, -9, null], "600 K": [-58, 40, 26, null], "900 K": [-60, -12, 50, null]}, "seebeck_coefficient_by_axis_microvolt_per_K": {"best conducting": {"300 K": [-83, -82, -68, null], "600 K": [-132, -166, -124, null], "900 K": [-101, -203, -171, null]}, "second": {"300 K": [-86, -87, -64, null], "600 K": [-170, -170, -122, null], "900 K": [-158, -225, -173, null]}, "third": {"300 K": [-83, -73, -77, null], "600 K": [-166, -168, -138, null], "900 K": [-169, -234, -186, null]}}, "conductivity_over_relaxation_time_1e18_per_ohm_m_s": {"300 K": [0.71, 3.0, 16, null], "600 K": [0.7, 2.6, 15, null], "900 K": [1.5, 2.5, 14, null]}, "conductivity_over_relaxation_time_by_axis_1e18_per_ohm_m_s": {"best conducting": {"300 K": [0.97, 3.9, 21, null], "600 K": [0.97, 3.4, 20, null], "900 K": [2.1, 3.3, 18, null]}, "second": {"300 K": [0.67, 3.1, 16, null], "600 K": [0.66, 2.6, 15, null], "900 K": [1.4, 2.4, 14, null]}, "third": {"300 K": [0.5, 1.9, 11, null], "600 K": [0.47, 1.7, 11, null], "900 K": [0.95, 1.7, 10, null]}}, "undoped_seebeck_coefficient_microvolt_per_K": {"300 K": -129, "600 K": -105, "900 K": -113}, "undoped_seebeck_coefficient_with_scattering_by_density_of_states_microvolt_per_K": {"300 K": -170, "600 K": -89, "900 K": -66}, "undoped_seebeck_coefficient_by_axis_microvolt_per_K": {"best conducting": {"300 K": -82, "600 K": -69, "900 K": -78}, "second": {"300 K": -169, "600 K": -136, "900 K": -140}, "third": {"300 K": -187, "600 K": -142, "900 K": -151}}, "undoped_conductivity_over_relaxation_time_1e18_per_ohm_m_s": {"300 K": 0.09, "600 K": 0.52, "900 K": 1.4}, "undoped_conductivity_over_relaxation_time_by_axis_1e18_per_ohm_m_s": {"best conducting": {"300 K": 0.13, "600 K": 0.75, "900 K": 2.0}, "second": {"300 K": 0.077, "600 K": 0.47, "900 K": 1.3}, "third": {"300 K": 0.058, "600 K": 0.34, "900 K": 0.9}}, "undoped_carriers_of_each_sign_per_cm3": {"300 K": 7.6e+16, "600 K": 8.7e+17, "900 K": 4.4e+18}, "fermi_level_above_the_conduction_band_bottom_eV": {"300 K": [0.12, 0.27, 0.43, null], "600 K": [0.08, 0.22, 0.4, null], "900 K": [0.08, 0.15, 0.36, null]}, "conductivity_mass_in_electron_masses": {"300 K": [0.039, 0.094, 0.18, null], "600 K": [0.063, 0.11, 0.19, null], "900 K": [0.12, 0.14, 0.2, null]}, "seebeck_mass_in_electron_masses": {"300 K": [0.029, 0.13, 0.51, null], "600 K": [0.062, 0.17, 0.52, null], "900 K": [0.2, 0.26, 0.56, null]}, "highest_power_factor_over_relaxation_time_1e10_W_per_m_K2_s": {"300 K": 8.6, "600 K": 30, "900 K": 57}, "doping_at_that_power_factor_per_cm3": {"300 K": 2e+20, "600 K": 2e+20, "900 K": 3e+20}, "seebeck_coefficient_at_that_power_factor_microvolt_per_K": {"300 K": -56, "600 K": -99, "900 K": -128}, "with_a_coefficient_of_at_least_100_microvolt_per_K": {"highest_power_factor_over_relaxation_time_1e10_W_per_m_K2_s": {"300 K": 0.5, "600 K": 29}, "doping_at_that_power_factor_per_cm3": {"300 K": 6e+17, "600 K": 2e+20}, "seebeck_coefficient_at_that_power_factor_microvolt_per_K": {"300 K": -100, "600 K": -100}}, "gap_of_these_bands_eV": 0.09}, "ground_state": {"method": "r²SCAN+rVV10", "program": "dft", "energy_above_hull_meV_per_atom": 12, "magnetic_order": "none"}, "notes_on_the_results": {"notes": ["The undoped crystal's own electrons and holes change the coefficient by 10 μV/K or more up to 10¹⁸ per cm³ at 600 K and up to 10¹⁹ at 900 K, and the second set's often at heavier doping and lower temperature too. Those values hang on the gap, and on giving electrons and holes the same relaxation time. r²SCAN usually makes a gap too narrow. HSE06 gives these bands a gap of 0.45 eV.", "The bands have a gap of 0.09 eV, against a gap of 0.19 eV without spin–orbit coupling. A narrow gap or an overlap can change much with the method, and these results with it.", "Within 0.3 eV of their bottom, the conduction bands have minima at Γ (one valley) and at the zone-boundary point k = (0, 1, 0) (one valley, 0.24 eV higher). Here k is in the reciprocal axes of the conventional cell. Valleys with a barrier of under 15 meV between them count as one.", "A null Seebeck coefficient at one doping is where the Fermi level would lie over 0.5 eV beyond the gap, which wasn't calculated.", "The highest power factor is sought among the dopings of 10¹⁷ to 10²¹ per cm³ that give the coefficient the carriers' own sign, and leave the Fermi level within 0.5 eV of the gap. At 300, 600 and 900 K it is still rising at one of those limits. At 300 and 600 K its coefficient is under 100 μV/K in size, so the carriers' own conduction of heat would leave a poor thermoelectric.", "The remaining notes are on the crystal's structure and ground state.", "In r²SCAN+rVV10, a gap as narrow as this crystal's is often half the real one, or less."]}, "run_times": {"this_property": ["r²SCAN single point, 2 runs (8 atoms): 11 s (45 k-points) and 29 s (180 k-points) on 4 vCPUs (AMD EPYC).", "r²SCAN single point with band energies (8 atoms, 5×5×5 k-mesh, bands at 194 k-points): 17 s on 16 vCPUs (AMD EPYC).", "r²SCAN single point with band energies, 2 runs (8 atoms, 5×5×5 k-mesh): 19 s (bands at 5 k-points) and 26 s (bands at 20 k-points) on 4 vCPUs (AMD EPYC).", "r²SCAN+SOC single point with band energies, 4 runs (8 atoms, 75 k-points): from 28 s (bands at 55 k-points) to 96 s (bands at 191 k-points) on 16 vCPUs (AMD EPYC), summing to 4.0 min.", "BoltzTraP2, band interpolation and Boltzmann transport (8 atoms, 12 bands, 467 irreducible k-points): 23 s on 4 vCPUs (Intel Xeon).", "BoltzTraP2, band interpolation and search for valleys (8 atoms, 12 bands, 467 irreducible k-points): 21 s on 4 vCPUs (Intel Xeon).", "Together these used 78 vCPU-minutes."]}}